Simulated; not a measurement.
{"material": "amorphous Si₆₂P₃₀Y₈ oxide", "nominal_atomic_percent": {"O": 67.85, "P": 9.65, "Si": 19.94, "Y": 2.57}, "how_its_cells_were_made": "The learned potential PET-MAD-S 1.6 cooled 6 melts of about 99 atoms (starting temperature 4100 to 4500 K) at 91 to 99 K/ps, with its pressure corrected to DFT's, to 45% of their starting temperature, and then to 300 K in a few ps. VASP, in r²SCAN+rVV10 without spin, then relaxed each glass's atoms and volume at 0 K. Springs kept the hot anions from pairing. So fast a quench leaves more disorder than a real glass has, and the composition may really crystallise or unmix.", "cell": "Number 5 of 6. One cell's values scatter about the glass's.", "atoms_in_the_cell": {"O": 68, "P": 10, "Si": 20, "Y": 2}, "structure": {"method": "A learned potential's quench, last relaxed in r²SCAN+rVV10 by our DFT code.", "cubic_cell_side_angstrom": 11.239, "positions_angstrom": {"O": [[6.85, 1.4, 7.12], [3.94, 0.11, 4.02], [10.42, 8.95, 5.58], [7.41, 4.12, 0.6], [0.65, 3.15, 2.94], [1.97, 7.43, 1.43], [1.58, 5.25, 10.47], [8.57, 10.76, 5.9], [1.29, 1.9, 8.05], [0.5, 10.54, 1.19], [8.76, 3.39, 9.95], [3.14, 8.21, 3.6], [1.89, 6.45, 5.78], [4.19, 5.05, 11.01], [7.87, 5.69, 2.61], [5.59, 9.81, 10.79], [10.2, 6.61, 4.29], [4.04, 5.44, 4.69], [10.87, 1.72, 1.11], [4.19, 9.39, 8.56], [8.63, 1.91, 5.31], [11.17, 11.2, 6.66], [5.4, 7.12, 3.14], [1.9, 5.97, 3.45], [4.03, 6.73, 7.17], [5.44, 6.32, 9.08], [7.55, 1.67, 0.12], [7.16, 3.48, 4.1], [1.18, 0.87, 10.56], [9.8, 8.6, 0.68], [9.71, 1.1, 10.16], [4.04, 2.4, 6.11], [4.7, 9.15, 1.86], [8.74, 7.93, 9.62], [10.35, 5.66, 6.65], [5.34, 9.27, 4.29], [2.61, 8.75, 6.57], [6.41, 0.26, 4.77], [11.16, 3.05, 9.84], [2.53, 3.86, 1.3], [4.75, 10.47, 6.3], [2.65, 2.96, 10.09], [5.99, 5.25, 6.78], [9.69, 2.22, 7.88], [0.72, 8.25, 3.53], [9.55, 4.21, 4.72], [4.06, 4.41, 8.19], [5.16, 0.48, 9.07], [3.11, 7.3, 10.23], [2.03, 1.3, 1.62], [9.27, 2.41, 3.08], [5.54, 7.28, 0.21], [2.01, 4.08, 5.23], [9.93, 4.23, 1.45], [8.09, 6.16, 5.48], [8.17, 10.41, 10.24], [9.37, 9.0, 3.18], [1.54, 6.93, 8.29], [3.18, 2.65, 3.55], [0.11, 7.35, 10.34], [8.86, 11.0, 1.37], [7.28, 8.91, 1.47], [6.24, 3.19, 9.81], [6.78, 9.48, 8.44], [2.49, 11.14, 7.38], [9.5, 9.71, 8.01], [9.08, 6.15, 0.15], [1.6, 1.56, 5.46]], "P": [[4.66, 8.39, 3.2], [9.83, 2.41, 9.31], [1.88, 7.47, 2.87], [8.58, 3.06, 4.31], [2.56, 5.44, 4.82], [4.92, 5.58, 7.77], [7.4, 3.09, 10.71], [9.53, 5.73, 5.45], [5.03, 10.8, 4.8], [0.82, 0.67, 0.84]], "Si": [[2.83, 2.58, 5.14], [10.42, 8.22, 4.14], [8.84, 9.37, 1.69], [2.5, 7.23, 7.06], [1.27, 0.81, 6.85], [1.32, 2.2, 9.6], [5.86, 8.78, 0.72], [8.6, 0.4, 11.14], [8.29, 9.36, 9.01], [2.13, 2.75, 2.37], [9.79, 7.46, 10.78], [7.57, 0.78, 5.89], [1.56, 6.77, 9.92], [5.47, 10.19, 9.21], [4.53, 6.53, 10.44], [10.51, 2.93, 2.15], [9.93, 10.17, 6.53], [2.77, 4.3, 11.01], [3.49, 9.93, 7.23], [8.56, 5.16, 1.31]], "Y": [[6.37, 5.52, 4.37], [5.14, 2.32, 7.99]]}}, "density": {"method": "The volume that VASP's r²SCAN+rVV10 gave after the learned potential's quench.", "known_error": "It was 4% from the measured density (root mean square) in 45 oxide glasses and dense films.", "g_per_cm3": 2.5}, "thermal_conductivity": {"method": "Calculated by the harmonic theory of Allen and Feldman, in r²SCAN+rVV10 without spin, by our plane-wave PAW DFT code. That relaxed the cell's atoms again at its volume, to 0.003 eV/Å, and found its force constants by perturbation theory, at 500 eV and Γ. They were interpolated to 4×4×4 wavevectors, with the long-ranged forces of the Born charges. A mode's diffusivity sums its couplings to the others by the heat flux, and we gave that sum's delta function a Gaussian's standard deviation of 1.5 meV, which is four spacings of the lower half of the modes. The modes have Bose–Einstein statistics, and the structure is frozen at every temperature. Anharmonicity, the long free paths of sound waves, any electrons' heat and a film's interfaces are left out.", "known_error": "It usually reads low, and it failed its check on films. For about 55 bulk oxide glasses at room temperature, it gave a median 0.8 of the measured value, and 0.65 to 1.1 for eight in ten. About a quarter of those were measured as diffusivities, which we multiplied by our own heat capacities. For 19 oxide and nitride films the median was 0.8 too, but that range was 0.5 to 1.6, and it predicted the changes between one laboratory's films no better than assuming none. In–Zn and In–Ga–Zn oxides read 0.45 to 0.75, and no oxide of Hf or Zr could be checked. Other temperatures are nearly unchecked, and the cold values can be much lower still, as Si₃N₄'s was at 100 K.", "at_300_k_w_per_m_k": 0.755, "along_x_y_and_z_at_300_k_w_per_m_k": [0.683, 0.775, 0.806], "by_temperature_w_per_m_k": {"100 K": 0.403, "150 K": 0.537, "200 K": 0.632, "250 K": 0.701, "300 K": 0.755, "400 K": 0.831, "500 K": 0.88, "600 K": 0.913}}, "dielectric_response": {"method": "Perturbation theory in r²SCAN+rVV10 by our DFT code, on a shifted 2×2×2 mesh, with the ions' part from the harmonic modes at Γ. One soft mode can dominate that part in a cell.", "known_error": "These weren't themselves checked against measurements. In 356 oxide cells both constants were a median 2% above those of a method in VASP, whose static constant erred by about 25% against measured oxides. That one was 1.6 to 1.8 times too high for five of nine films with much La or Zr, and only 0.4 to 0.6 of the four highest measured constants, those of Nb₂O₅, SrTa₂O₆, LaLuO₃ and a bismuth borate.", "electronic_dielectric_constant": 2.3, "static_dielectric_constant": 4.74, "mean_born_charges_e": {"O": -1.59, "P": 3.44, "Si": 3.32, "Y": 3.68}}, "run_times": ["r²SCAN+rVV10 relaxation, perturbation theory with a field and Allen–Feldman sums in our DFT code (100 atoms): 420 s on 16 vCPUs (AMD EPYC)."]}